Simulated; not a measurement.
{"formula": "Ba2CuGe2O7", "space_group": "P-42_1m", "property": "lattice thermal conductivity", "of": {"temperature_K": 600}, "method": {"name": "the phonons' Boltzmann equation with three-phonon, four-phonon and isotope scattering but none by spins, and wave-like tunnelling between branches, on forces from r²SCAN", "program": "The DFT code, phono3py 4.13 and FourPhonon 1.3, with our own scripts for the force constants", "known_error": "In our tests near 300 K, some in PBEsol, crystals that were too anharmonic for this method or had imaginary modes came out at 0.3 to 4 times the measured value."}, "notes": ["The crystal is taken as perfectly ordered, and any mixing of its elements on one kind of site, as in a solid solution, would usually lower the conductivity, and greatly if their masses differ widely.", "The forces are those of the antiferromagnetic state that was calculated, at 0 K. Heat that the spins carry is left out, and so is their scattering of phonons. That scattering would lower the lattice's part, above all where the spins are disordered. In our test at 300 K, MnF₂, MnO and MnTe, and NiO and Fe₂O₃ with a U, came out at 0.7 to 1.4 times their measured conductivities, but Cr₂O₃ at 3.4 times.", "An element's sites are numbered in the order in which the structure lists them.", "Wavevectors q are in the reciprocal axes of the conventional cell.", "The remaining notes are on the crystal's structure and ground state.", "r²SCAN can choose the wrong magnetic order, or give one to a crystal that really has none."], "caution": "Some of these results are doubtful; see the notes after them.", "structure": {"cell": {"a": 8.513, "c": 5.418}, "sites": [["Ba", "4e", 0.1664, 0.6664, 0.4922], ["Cu", "2a", 0, 0, 0], ["Ge", "4e", 0.3615, 0.8615, 0.0226], ["O", "2c", 0, 0.5, 0.8497], ["O", "4e", 0.3667, 0.8667, 0.7045], ["O", "8f", 0.0816, 0.1856, 0.8355]], "relaxed_in": "r²SCAN", "starting_structure": "a calculated one from the Materials Project"}, "values": {"conductivity_W_per_m_K": null}, "ground_state": {"method": "r²SCAN", "program": "dft", "energy_above_hull_meV_per_atom": 29, "magnetic_order": "antiferromagnetic"}, "notes_on_the_results": {"notes": ["The conductivity isn't settled, since at 600 K the calculated widths of its phonons are on average 24.3% of their frequencies, counting none as over 100%, and we trust this perturbation theory only up to 8%. Without four-phonon scattering, whose calculated rates are unsure once they are so high, the mean width would be 13.3%. The fitted force constants give no imaginary phonon.", "The solution itself came to 0.70 W/(m K), as a mean over directions. That and the figures below may be far off, and count as no values. In our tests, crystals that were too anharmonic mostly came out at 0.4 to 0.9 times their measured conductivities, but CuI at 4 times. The force constants were fitted to the forces in 58 randomly displaced supercells, with Born charges found by perturbation theory with PBEsol+U, on the crystal as relaxed in that, with a U of 7 eV on Cu.", "By direction, the solution came to 0.79 W/(m K) in the plane of a and b, and 0.53 along c.", "The heat capacity is 2.35 MJ/(m³ K). In displacements as large as classical thermal motion's, the cubic forces are 24% of the harmonic ones. The strongest bonds set that figure, which says little of a loosely held atom. Over all the modes, most of which carry little heat, the phonons' widths are on average 24.3% of their frequencies, and would be 13.3% without four-phonon scattering. Four-phonon collisions make 44% of the scattering of those that carry the heat.", "Half of the heat is carried by phonons below 96 cm⁻¹, and nine tenths below 712, in a spectrum that reaches 826 and whose widest gap runs from 510 to 694. Half is carried by free paths of over 0.31 nm, in modes that hold 4.5% of the heat capacity. Half is carried by phonons that are faster than 1.7 km/s, and half by those that live longer than 0.21 ps. These medians follow whichever modes still carry the heat, so more scattering can raise them.", "By frequency, in steps of 100 cm⁻¹ from zero, the shares of the heat are 51, 19, 6, 10, 2, 0, 0 and 10%, with 1% above 800. By branch, counted from the lowest at each wavevector, the first 6 carry 7, 16, 16, 1, 1 and 3%, and the other 66 together 56%.", "These are the 8 modes with the largest shares of the heat on this mesh of 225 wavevectors, each with its number of equivalent wavevectors, its frequency, speed and lifetime, and their joint share: branch 3 at q = (0, 0, 1/9), ×2, 31 cm⁻¹, 4.5 km/s, 3.6 ps, 8.5%; branch 3 at q = (1/5, 0, 0), ×4, 38 cm⁻¹, 3.8 km/s, 1.3 ps, 5.4%; branch 1 at q = (1/5, 0, 0), ×4, 19 cm⁻¹, 2.2 km/s, 2.2 ps, 3.2%; branch 2 at q = (1/5, 1/5, 0), ×4, 27 cm⁻¹, 2.1 km/s, 2.7 ps, 2.9%; branch 2 at q = (1/5, 1/5, 1/9), ×8, 32 cm⁻¹, 2.1 km/s, 1.4 ps, 2.5%; branch 2 at q = (1/5, 0, 0), ×4, 23 cm⁻¹, 2.7 km/s, 1.2 ps, 2.5%; branch 2 at q = (1/5, 0, 1/9), ×8, 28 cm⁻¹, 2.5 km/s, 0.69 ps, 2.1%; branch 2 at q = (1/5, 0, 2/9), ×8, 39 cm⁻¹, 2.1 km/s, 0.87 ps, 1.4%. The modes nearest Γ also stand for the longer waves that the mesh misses, so their shares, and those of the lowest frequencies, depend on the mesh. The four-phonon rates are sampled at random, so the lifetime and share of a mode that is scattered mostly that way can be far off.", "It would be 27% higher without four-phonon scattering, the same with one isotope of each element, and the same by relaxation times. Tunnelling between modes gives 82% of it, or 0.57 W/(m K), which is left out of the shares of the heat above. Our own correction for the longest sound waves, which phono3py's mesh samples poorly, gives 2% of the conductivity. In grains of 100 nm, whose walls scatter every phonon, it is 0.70 W/(m K), or 100% as much. Of the heat in those grains, tunnelling aside, half is carried below 103 cm⁻¹ and nine tenths below 715, and the lowest three branches carry 37%. With the bulk crystal's tunnelling, the conductivity within such a grain is 0.79 W/(m K) along a, 0.79 along b and 0.52 along c. Tunnelling isn't calculated again for the mean values without four-phonon scattering, with one isotope of each element and in grains, but is held at 0.57 W/(m K).", "By the fitted force constants, the lowest optical mode at Γ is 51 cm⁻¹, moving the atoms mostly perpendicular to c, with 91% of its kinetic energy on Ba; and the lowest mode of the waves that double the cell, at X, is 37 cm⁻¹, with 46% of its kinetic energy on Ba, 31% on O (22% on O3) and 14% on Ge. Under 40 cm⁻¹ the fit can be off by tens of cm⁻¹, and can hide a weak instability.", "At 600 K its phonons are strongly damped. Heat then also shifts their frequencies, which is left out, and can change the value by a third or more.", "A separate calculation of its harmonic spectrum, by frozen waves, found no imaginary mode at its own wavevectors.", "The remaining notes are on the crystal's structure and ground state.", "In rougher runs, whose k-points may differ, another magnetic order has nearly the lowest one's energy, and a gap in r²SCAN that is about 0.3 eV narrower.", "Without a U, the gap in r²SCAN of a compound with moments on an open d shell can be several times too narrow."]}, "run_times": {"this_property": ["Drawing of randomly displaced supercells: 2 s on 4 vCPUs (Intel Xeon).", "r²SCAN single point, 62 runs (spin-polarised): from 25 s (72 atoms, 6 k-points) to 2.4 min (120 atoms, 9 k-points) on 16 vCPUs (AMD EPYC), summing to 56 min.", "PBEsol+U single point, 4 runs (24 atoms, spin-polarised): from 14 s (16 k-points, light settings) to 30 s (24 k-points) on 4 vCPUs (AMD EPYC), summing to 88 s.", "PBEsol+U single point (24 atoms, 175 k-points, spin-polarised): 30 s on 16 vCPUs (AMD EPYC).", "PBEsol+U search for the lowest filling of the orbitals, 2 runs (24 atoms, 8 k-points, spin-polarised, light settings): 13 to 71 s each on 4 vCPUs (AMD EPYC).", "PBEsol+U relaxation (24 atoms, 24 k-points, spin-polarised, 6 steps): 24 s on 16 vCPUs (AMD EPYC).", "PBEsol+U single point with band energies, 2 runs (24 atoms, 175 k-points, spin-polarised): 35 s (bands at 31 k-points) and 45 s (bands at 28 k-points) on 16 vCPUs (AMD EPYC).", "PBEsol+U DFPT permittivity and Born charges with their ground state (24 atoms, 54 k-points, 96-point k-mesh for the field's response in a reduced basis, spin-polarised): 7.1 min on 16 vCPUs (AMD EPYC).", "phono3py and FourPhonon, phonon Boltzmann transport with three-phonon scattering and randomly sampled four-phonon processes, after a fit of force constants to given forces (24 atoms, 225 three-phonon q-points): 2.9 min on 16 vCPUs (AMD EPYC).", "Together these used 18 vCPU-hours."]}}